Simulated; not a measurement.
{"formula": "Sr2ScGaO5", "space_group": "Ima2", "property": "point defect", "of": {"defect": "Sr on Sc's site"}, "method": {"name": "r²SCAN supercell at one k-point, searched from several starting structures in PBEsol, corrected for its size, and set against HSE06's band edges", "program": "VASP 6.6.1, with our DFT code for the band edges and the permittivity, and pydefect 0.10.1 for the correction", "known_error": "This sort of defect wasn't checked systematically, but donors' levels deeper than 0.1 eV were 0.4 eV from measured ones on average, and anion vacancies' 0.6 eV, and localised holes were up to 0.8 eV too deep; formation energies were 0.5 eV off for Schottky and Frenkel pairs, nearly all in halides, and a like calculation of neutral oxygen vacancies was 0.8 eV off."}, "notes": ["Charges from +1 to −1 were calculated, in a supercell of 90 atoms whose images lie 11.8 Å apart. There, at one mean-value k-point, away from Γ, VASP relaxed twelve defect structures with PBEsol, and then, with r²SCAN, the best at each charge that the defect held. A relaxation stops, often at its first step in the second functional, once it is predicted to gain under 4 meV more in the first or 8 meV in the second, and that gain is counted. One that runs out of steps may have up to 50 meV left. The size correction (after Kumagai and Oba) uses a static permittivity of 12 to 21 by axis.", "The remaining notes are on the crystal's structure and ground state.", "The gap in r²SCAN is typically 20 to 30% too narrow, by our tests."], "caution": "Some of these results are doubtful; see the notes after them.", "structure": {"cell": {"a": 15.112, "b": 5.925, "c": 5.697}, "sites": [["Sr", "8c", 0.1116, 0.0205, 0], ["Sc", "4a", 0, 0, 0.4937], ["Ga", "4b", 0.25, 0.5722, 0.0238], ["O", "4b", 0.25, 0.6592, 0.3447], ["O", "8c", 0.012, 0.7465, 0.2459], ["O", "8c", 0.1441, 0.0663, 0.4721]], "relaxed_in": "r²SCAN", "starting_structure": "a calculated one from the Materials Project"}, "values": {"host_band_gap_eV": 4.5, "stable_charges": [0, -1], "further_charges_may_be_stable": true, "transition_levels": [{"charges": "0/-1", "above_valence_band_eV": 1.09, "below_conduction_band_eV": 3.42, "kind": "hole localised at the defect"}], "formation_energy_with_fermi_level_at_valence_band_top_eV": {"+1": 3.12, "0": 2.75, "-1": 3.84}, "formation_energy_with_fermi_level_in_mid_gap_eV": 1.59, "growth_for_these_energies": {"favours_the_defect": "most", "chemical_potentials_from_elements_at_0_K_eV": {"Sr": -4.85, "Sc": -8.4}, "in_equilibrium_with": ["O₂ gas at 1000 K and 1 bar", "solid Sr₄Ga₂O₇ (structure by analogy)", "solid SrO from the Materials Project"]}, "opposite_growth": {"chemical_potentials_from_elements_at_0_K_eV": {"Sr": -2.63, "Sc": -4.17}, "in_equilibrium_with": ["elemental Ga", "solid Sc₂O₃ from the Materials Project", "solid Sr₃Ga₄O₉ from the Materials Project"], "adds_to_formation_energy_eV": 2.02}, "unpaired_electrons": {"0": 1, "-1": 0}, "capture_of_a_carrier": {"charge_before": 0, "captures": "electron", "zero_phonon_line_eV": 3.42, "relaxation_energy_eV": 1.53, "mean_phonon_energy_meV": 54, "huang_rhys_factor": 28.5, "classical_barrier_to_nonradiative_capture_eV": 0.58, "emission_peak_if_radiative_eV": 1.89, "emission_width_at_300_K_eV": 0.76}}, "ground_state": {"method": "r²SCAN", "program": "our DFT code", "energy_above_hull_meV_per_atom": 0, "magnetic_order": "none"}, "notes_on_the_results": {"notes": ["Aligned by the mean electrostatic potential, HSE06's valence-band top lies 0.76 eV below r²SCAN's, and its conduction-band bottom 0.33 eV above r²SCAN's, whose gap is 3.41 eV with the supercell's settings. Unless it is said below, a deep level stays put while those edges move, so its depth changes by that edge's shift.", "At the level (0/−1) the hole is localised on a pair of O that were 2.81 Å apart. Its energy is taken from the orbital that it empties, in the distorted cell with that orbital filled, since r²SCAN would spread it out, and moves with the valence-band top from r²SCAN to HSE06. It isn't known whether the defect can turn positive, since no starting structure put a second hole into the first one's distortion.", "At a charge of −1, it has 6 O at 2.27 to 2.50 Å, where Sc had 6 O at 2.06 to 2.22 Å. At a charge of 0 the defect has the localised hole. It is shared by two O, which close from 2.81 to 2.33 Å and hold 44% and 38% of its orbital.", "At a charge of +1 it or the atoms near it can rearrange, but the best such structure that was found misses being stable by 0.36 eV where it comes nearest: it has 6 O at 2.22 to 2.54 Å, where Sc had 6 O at 2.06 to 2.22 Å, and one O atom has moved 1.7 Å off its site, and two O have formed a bond of 1.51 Å.", "At a charge of 0 the defect can capture an electron from the conduction-band bottom, which frees 3.42 eV. The atoms then move, by 4.3 amu^½ Å in mass-weighted distance, and give 1.53 eV to phonons, so the emission peaks at 1.89 eV. Of that relaxation, 0.37 eV is the correction for the cell's size, mostly for the ions' polarisation beyond it. The motion and its forces are only those within the cell. By the forces that set off that motion, the phonons' mean energy is 54 meV, and so the Huang–Rhys factor is 28. That makes the band 0.67 eV wide at half its height in the cold, and 0.76 eV at 300 K. The two states' parabolas cross 0.58 eV up, which is the classical barrier to capture without light. Any error in HSE06's gap passes into these energies. Stiff modes rule the phonons' mean energy, so the Huang–Rhys factor is a lower bound. The electron is taken from its band's edge, though by this method it first traps itself in this crystal, by perhaps 0.18 eV, which would lower the zero-phonon line by as much. In our tests in GaN, this method's emission peaks were 0.15 to 0.9 eV too low.", "By this method a hole also traps itself in the perfect crystal, by 0.45 eV, so no more than the rest of its depth binds it to the defect.", "O₂ is taken as no richer than at 1000 K and 1 bar, and all else is at 0 K. With the Fermi level less than 0.66 eV below the conduction-band bottom its energy is below zero, so it would form until it had pushed the Fermi level back.", "Only the nearest neighbours are listed, so longer bonds may be left out. HSE06 often makes so wide a gap too narrow, by a few tenths of an eV or, in the widest, by over 2 eV, so levels may lie further from one edge or both than is given, and one just inside the true gap may be missed. The edges' error also passes into the formation energies of charged states, and of those with a shallow or localised carrier."]}, "run_times": {"this_property": ["Our DFT code, r²SCAN single point (18 atoms, 32 k-points): 11 s on 4 vCPUs (AMD EPYC).", "Our DFT code, HSE06 single point (18 atoms, 32 k-points): 54 s on 16 vCPUs (AMD EPYC).", "Our DFT code, r²SCAN single point with band energies (18 atoms, 75 k-points, bands at 4 k-points): 16 s on 4 vCPUs (AMD EPYC).", "Our DFT code, r²SCAN DFPT Γ-point phonons, permittivity and Born charges with their ground state (18 atoms, 32 k-points, further k-points of its own for the field's response): 6.7 min on 4 vCPUs (AMD EPYC 7R43).", "pydefect, finite-size charge corrections, 19 runs: 2 to 3 s each on 4 vCPUs, summing to 48 s.", "Its runs, timed or not, include those on the perfect crystal, and any on an element, but not those behind its hull of competing phases."]}}